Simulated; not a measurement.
{"formula": "C13H10O4S2", "space_group": "P2_1/m", "property": "orbital make-up of the electronic states", "method": {"name": "r²SCAN+rVV10, with Löwdin's projections of the states", "program": "our DFT code", "known_error": "In our tests on 61 crystals, our DFT code and VASP agreed within 0.05 eV on a centre and 1 point on a share nine times in ten, but another choice of orbitals often changes a share by 10 to 60% of itself, and typically moves a centre by 0.1 eV, or by 0.3 for an early metal's d and 0.7 for a metal's p."}, "notes": ["Our DFT code projects the states on free atoms' orbitals, made orthogonal by Löwdin's method, and our own script averages over energy, so counts and shares are approximate.", "A shell's centre is the mean energy of the middle 80% of its filled states, over all its element's atoms, and its marks are the means around their 10% and 90% points. Its count includes its share of the bonds, so a formally empty shell has one too.", "What a shell has below the lowest energy that is counted, as in the 2s bands of N, O and F, is left out, so its count can be short.", "Energies are from the valence-band top, and states are counted down to −12 eV. A shell may have gaps between its marks, so its centre is a mean and needn't be a level. Weight in a distant band can pull a mark far out, and the centre too.", "The shares of the highest filled and the lowest empty state are means over any states that are degenerate with them. Those within 0.3 eV can differ, since a flatter band nearby can outweigh that state.", "The rest of the states lies in shells that aren't named, such as most elements' outer s, or in no orbital, as between the atoms.", "The remaining notes are on the crystal's structure and ground state.", "In a crystal of molecules, the gap in r²SCAN+rVV10 was typically 35 to 45% narrower than by G₀W₀ in our tests."], "structure": {"cell": {"a": 7.293, "b": 6.633, "c": 12.275, "beta": 90.66}, "sites": [["C", "2e", -0.0019, 0.25, 0.307], ["C", "2e", 0.0051, 0.25, 0.4252], ["C", "2e", 0.0879, 0.25, 0.647], ["C", "2e", 0.1564, 0.25, 0.1422], ["C", "2e", 0.1662, 0.25, 0.2561], ["C", "2e", 0.187, 0.25, 0.4638], ["C", "2e", 0.2322, 0.25, 0.5731], ["C", "2e", 0.4535, 0.25, 0.8793], ["C", "2e", 0.659, 0.25, 0.8737], ["C", "2e", 0.8631, 0.25, 0.4994], ["C", "2e", 0.9068, 0.25, 0.6101], ["C", "2e", 0.9148, 0.25, 0.9937], ["C", "2e", 0.976, 0.25, 0.1073], ["H", "2e", 0.1152, 0.25, 0.7339], ["H", "2e", 0.2706, 0.25, 0.0867], ["H", "2e", 0.3738, 0.25, 0.6004], ["H", "2e", 0.3977, 0.25, 0.7966], ["H", "2e", 0.7215, 0.25, 0.4716], ["H", "2e", 0.7963, 0.25, 0.6681], ["H", "4f", 0.2884, 0.6169, 0.1677], ["H", "4f", 0.4022, 0.1159, 0.9206], ["O", "2e", 0.0184, 0.25, 0.9169], ["O", "2e", 0.7311, 0.25, 0.9845], ["O", "4f", 0.4477, 0.0642, 0.3509], ["S", "2e", 0.3441, 0.25, 0.3543], ["S", "2e", 0.8231, 0.25, 0.2142]], "relaxed_in": "r²SCAN+rVV10", "starting_structure": "a measured one from the Crystallography Open Database"}, "values": {"filled_shells": {"C 2p": {"electrons_per_atom": 2.7, "centre_eV": -5.01, "lower_mark_eV": -9.4, "upper_mark_eV": -1.3}, "H 1s": {"electrons_per_atom": 0.7, "centre_eV": -5.57, "lower_mark_eV": -10.0, "upper_mark_eV": -3.0}, "O 2p": {"electrons_per_atom": 4.6, "centre_eV": -3.94, "lower_mark_eV": -7.6, "upper_mark_eV": -1.5}, "S 3p": {"electrons_per_atom": 2.7, "centre_eV": -4.92, "lower_mark_eV": -8.9, "upper_mark_eV": -1.4}}, "shares_within_0.3_eV_of_the_valence_band_top_percent": {"C 2p": 88, "O 2p": 9, "S 3p": 2, "the rest": 1}, "shares_within_0.3_eV_of_the_conduction_band_bottom_percent": {"C 2p": 69, "S 3p": 17, "O 2p": 10, "the rest": 3}, "shares_of_the_highest_filled_state_percent": {"C 2p": 86, "O 2p": 11, "S 3p": 2, "the rest": 1}, "shares_of_the_lowest_empty_state_percent": {"C 2p": 69, "S 3p": 20, "O 2p": 8, "the rest": 3}}, "ground_state": {"method": "r²SCAN+rVV10", "program": "our DFT code", "energy_above_hull_meV_per_atom": 246, "magnetic_order": "none"}, "run_times": {"this_property": ["Our DFT code, r²SCAN+rVV10 single point with density of states (58 atoms, 48 k-points, 360-point k-mesh for the density of states): 91 s on 16 vCPUs (AMD EPYC)."]}}